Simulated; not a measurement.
{"material": "Ta2CS2", "space_group": "R-3m (166)", "method": "Plane-wave PAW DFT in our DFT code, on a perfect, fully ordered crystal, which may really be disordered, or stable only at another pressure or temperature. The main method, r²SCAN, relaxed it at 0 K within its space group, and searched its primitive cell for a lower electronic or magnetic state. Its Fermi surface is in r²SCAN, PBEsol, LAK (the meta-GGA of Lebeda, Aschebrock and Kümmel), HSE06 and r²SCAN with spin–orbit coupling, all from that structure and any moments, with no further search. Spin–orbit coupling is left out unless it's named. The interpolated bands were cut into sheets at a row of energies, for a thermal mean at 295 K, and Chambers's formula was summed over the electrons' semiclassical orbits on them, without magnetic breakdown. Except in any section on phonons, the scattering isn't calculated. Every state is assumed to have either the same mean free path λ or the same relaxation time, whose size then cancels from the weak-field Hall coefficient. The Hall tensors for assumed scattering in r²SCAN, PBEsol, LAK, HSE06 and r²SCAN with spin–orbit coupling, at 295 and 0 K, and any bands' parts of them, come instead from further runs, in which our own code summed the weak-field limit of Chambers's formula over the sheets' triangles, with no orbits. Those sheets were cut at the usual accuracy.", "definitions": "The Hall tensor R is that of E = (R B) × J, and is negative for electrons. Its mean is a third of its trace. The Hall density is 1/|eR|, from that mean, and counts the carriers only for a single round pocket. ρλ is the resistivity times an equal path, and its mean is that of the mean conductivity. The Hall mobility is the size of the mean R over the mean resistivity, so in an anisotropic metal it mixes directions. It's left out where the anisotropy is extreme, or puts it above the mobility for every choice of axes. The ballistic conductance is per area of the named plane. x lies along a, y in the plane of a and b, and z at right angles to both.", "tests": "Our tests, as shares of a Hall tensor's largest component (or of 0.5e-10 m³/C, if that is more), for assumed scattering: in the main method, finer meshes and sheets moved about 4,000 metals' tensors at 0 K by a median 0.3%, about one in 100 by over 10%, and the worst by 56%. Our own sum over the triangles stands in for the orbits where the usual sheets failed, where ρλ differs over tenfold between directions, or where the tensors at 0 and 295 K lie very far apart. In PBEsol, VASP with BoltzTraP2 repeated 131 cells of up to 8 atoms within a median 2.5% for equal paths and 5% for equal times, though a tenth were over about 20% off, and the worst 73%. The finer settings moved the mean transverse magnetoresistance at 100 T nm by a median 0.3% of itself and up to 20%, where it's over 0.001%. HSE06's k-mesh is twice as coarse as the others', and neither it nor the phonons' meshes were tested.", "lab_check": "Our Hall coefficients missed their lab check, which was fixed beforehand for equal paths. In 15 nonmagnetic compounds at room temperature, two of them silicides and none an aluminide, the main method's differed from the measured ones by a median 59%, with one sign wrong, and 5 of 14 elements' signs were wrong too. For equal times the compounds' differed by 57%, with no sign wrong. With the phonons' own scattering they differed by 39%, with no sign wrong, in the 14 that gave a value. Most of the measurements are of films or were read off figures, and three doubtful ones were left out. Other studies of three of our worst misses, which we looked for only afterwards, differ from those used by up to tenfold and lie nearer to ours, so these figures may overstate our errors up to twofold.", "doubts": ["Dispersion may matter to its structure, and was left out, so any weakly bound layers or chains may lie too far apart.", "Some of these results are doubtful; see the notes after them."], "with_the_phonons'_scattering": "Its phonons weren't calculated, so its stability is unchecked too.", "Hall_coefficient_at_295_K_for_assumed_scattering_1e-10_m3_C": {"r²SCAN": {"equal_mean_free_paths": {"field along a": 3.89, "field along c": -4.67, "mean": 1.04}, "equal_relaxation_times": {"field along a": 3.68, "field along c": -1.95, "mean": 1.8}}, "PBEsol": {"equal_mean_free_paths": {"field along a": 3.36, "field along c": -6.96, "mean": -0.077}, "equal_relaxation_times": {"field along a": 2.58, "field along c": -3.05, "mean": 0.704}}, "LAK": {"equal_mean_free_paths": {"field along a": 6.39, "field along c": -1.7, "mean": 3.69}, "equal_relaxation_times": {"field along a": 5.2, "field along c": -0.821, "mean": 3.19}}, "HSE06": {"equal_mean_free_paths": {"field along a": 6.92, "field along c": -2.26, "mean": 3.86}, "equal_relaxation_times": {"field along a": 5.08, "field along c": -1.16, "mean": 3.0}}, "r²SCAN with spin–orbit coupling": {"equal_mean_free_paths": {"field along a": 5.68, "field along c": -4.81, "mean": 2.18}, "equal_relaxation_times": {"field along a": 4.5, "field along c": -1.88, "mean": 2.38}}}, "its_mean_for_equal_paths": {"sign": "The methods disagree on its sign.", "range_across_methods_1e-10_m3_C": 3.94, "as_percent_of_their_mean_size": 180.0, "equal_times_give_the_opposite_sign_in": ["PBEsol"]}, "from_that_mean": {"r²SCAN": {"sign": "as of holes", "Hall_density_1e22_per_cm3": 6.01, "Hall_density_per_atom": 1.0}, "LAK": {"sign": "as of holes", "Hall_density_1e22_per_cm3": 1.69, "Hall_density_per_atom": 0.281}, "HSE06": {"sign": "as of holes", "Hall_density_1e22_per_cm3": 1.62, "Hall_density_per_atom": 0.269}, "r²SCAN with spin–orbit coupling": {"sign": "as of holes", "Hall_density_1e22_per_cm3": 2.86, "Hall_density_per_atom": 0.477}}, "by_band_in_r²SCAN_for_equal_paths": {"about": "The bands near the Fermi level, upwards in energy, but for those with next to no part. Two that a screw axis sticks together on a face of the zone count as one.", "bands": [{"percent_of_the_conductivity": 37.2, "part_of_the_mean_Hall_coefficient_1e-10_m3_C": 7.28}, {"percent_of_the_conductivity": 61.8, "part_of_the_mean_Hall_coefficient_1e-10_m3_C": -4.42}, {"percent_of_the_conductivity": 0.9, "part_of_the_mean_Hall_coefficient_1e-10_m3_C": -1.82}]}, "magnetoresistance": {"about": "The rise of the resistivity in a field, in % and to no finer than 0.001, for equal paths. It depends only on the field times the path. A mean is over fields and currents along x, y and z. These values have no lab check.", "transverse_mean": {"r²SCAN": {"100 T nm": 1.6, "1000 T nm": 56.0}, "PBEsol": {"100 T nm": 1.6, "1000 T nm": 56.0}, "LAK": {"100 T nm": 1.5, "1000 T nm": 52.0}, "HSE06": {"100 T nm": 1.5, "1000 T nm": 52.0}, "r²SCAN with spin–orbit coupling": {"100 T nm": 1.6, "1000 T nm": 55.0}}, "longitudinal_mean": {"r²SCAN": {"100 T nm": 0.87, "1000 T nm": 24.0}, "PBEsol": {"100 T nm": 0.85, "1000 T nm": 24.0}, "LAK": {"100 T nm": 0.94, "1000 T nm": 26.0}, "HSE06": {"100 T nm": 0.97, "1000 T nm": 27.0}, "r²SCAN with spin–orbit coupling": {"100 T nm": 0.92, "1000 T nm": 27.0}}, "in_r²SCAN_at_100_T_nm": {"field along x": {"current along x": 0.17, "current along y": 0.33, "current along z": 1.7}, "field along y": {"current along x": 0.34, "current along y": 0.16, "current along z": 1.7}, "field along z": {"current along x": 2.8, "current along y": 2.8, "current along z": 2.3}}}, "Fermi_surface": {"r²SCAN": {"rho_lambda_1e-16_ohm_m2": {"along a": 13.5, "along c": 272.0, "mean": 19.8}, "mean_speed_1e5_m_s": 6.62, "ballistic_conductance_1e15_S_m2": {"(0001)": 0.0935, "(10-10)": 0.475, "(11-20)": 0.48, "(10-11)": 0.474}}, "PBEsol": {"rho_lambda_1e-16_ohm_m2": {"along a": 14.0, "along c": 223.0, "mean": 20.3}, "mean_speed_1e5_m_s": 6.37, "ballistic_conductance_1e15_S_m2": {"(0001)": 0.105, "(10-10)": 0.46, "(11-20)": 0.464, "(10-11)": 0.459}}, "LAK": {"rho_lambda_1e-16_ohm_m2": {"along a": 13.3, "along c": 315.0, "mean": 19.5}, "mean_speed_1e5_m_s": 6.87, "ballistic_conductance_1e15_S_m2": {"(0001)": 0.0865, "(10-10)": 0.484, "(11-20)": 0.486, "(10-11)": 0.482}}, "HSE06": {"rho_lambda_1e-16_ohm_m2": {"along a": 13.4, "along c": 360.0, "mean": 19.7}, "mean_speed_1e5_m_s": 7.6, "ballistic_conductance_1e15_S_m2": {"(0001)": 0.0811, "(10-10)": 0.479, "(11-20)": 0.483, "(10-11)": 0.478}}, "r²SCAN with spin–orbit coupling": {"rho_lambda_1e-16_ohm_m2": {"along a": 13.7, "along c": 294.0, "mean": 20.0}, "mean_speed_1e5_m_s": 6.54, "ballistic_conductance_1e15_S_m2": {"(0001)": 0.0899, "(10-10)": 0.469, "(11-20)": 0.473, "(10-11)": 0.468}}}, "at_0_K": {"Hall_coefficient_1e-10_m3_C": {"r²SCAN": {"equal_mean_free_paths": {"field along a": 3.71, "field along c": -6.48, "mean": 0.313}, "equal_relaxation_times": {"field along a": 3.7, "field along c": -2.06, "mean": 1.78}}}, "largest_change_of_a_component_with_finer_meshes_and_sheets_in_r²SCAN": {"equal_mean_free_paths": {"1e-10_m3_C": 0.011, "percent_of_the_largest_component": 0.2}, "equal_relaxation_times": {"1e-10_m3_C": 0.014, "percent_of_the_largest_component": 0.4}}}, "copper_calculated_likewise": {"Hall_coefficient_at_295_K_1e-10_m3_C": {"with_the_phonons'_scattering": {"r²SCAN": -0.399, "PBEsol": -0.389, "RPBE": -0.477}, "equal_mean_free_paths": {"r²SCAN": -0.357, "PBEsol": -0.358, "LAK": -0.35, "HSE06": -0.375}, "equal_relaxation_times": {"r²SCAN": -0.452, "PBEsol": -0.453, "LAK": -0.444, "HSE06": -0.472}}, "transverse_magnetoresistance_at_100_T_nm_percent": {"r²SCAN": 0.027, "PBEsol": 0.027, "LAK": 0.027, "HSE06": 0.028}}, "structure_in_r²SCAN": {"conventional_cell": {"lengths_A": [3.2861, 3.2861, 26.6909], "angles_deg": [90.0, 90.0, 120.0]}, "primitive_vectors_A": [[1.6431, 0.9486, 8.897], [-1.6431, 0.9486, 8.897], [0.0, -1.8972, 8.897]], "fractional_sites": [["Ta", 0.3775, 0.3775, 0.3775], ["Ta", 0.6225, 0.6225, 0.6225], ["C", 0.0, 0.0, 0.0], ["S", 0.229, 0.229, 0.229], ["S", 0.771, 0.771, 0.771]]}, "notes_on_the_results": {"doubts": ["In r²SCAN its bands' parts of the mean Hall coefficient for equal paths nearly cancel, so unequal scattering could change even its sign.", "In r²SCAN its ρλ differs 20-fold between directions, so a polycrystal's Hall coefficient can lie far from this mean.", "In r²SCAN, LAK, HSE06 and r²SCAN with spin–orbit coupling it conducts so poorly in some direction that the Hall components with the current or the Hall voltage along it, and so their mean, may be numerically unsure."]}, "run_times": ["r²SCAN relaxation of the crystal, with a search for lower electronic states, in our DFT code (5 atoms): 236 s on 32 vCPUs (Intel Xeon).", "r²SCAN Fermi sheets at 295 K, with their orbits in a magnetic field, in our DFT code (5 atoms): 68 s on 16 vCPUs (Intel Xeon).", "r²SCAN Fermi sheets at 0 K, with their orbits in a magnetic field, in our DFT code, 2 runs (5 atoms): 83 to 114 s each on 16 vCPUs (Intel Xeon).", "PBEsol Fermi sheets at 295 K, with their orbits in a magnetic field, in our DFT code (5 atoms): 158 s on 16 vCPUs (Intel Xeon).", "LAK Fermi sheets at 295 K, with their orbits in a magnetic field, in our DFT code (5 atoms): 50 s on 16 vCPUs (AMD EPYC).", "HSE06 Fermi sheets at 295 K, with their orbits in a magnetic field, in our DFT code (5 atoms): 493 s on 16 vCPUs (Intel Xeon).", "r²SCAN with spin–orbit coupling Fermi sheets at 295 K, with their orbits in a magnetic field, in our DFT code (5 atoms): 391 s on 16 vCPUs (Intel Xeon).", "r²SCAN Fermi sheets at 295 K, for the sum over their triangles, in our DFT code (5 atoms): 94 s on 16 vCPUs (Intel Xeon).", "PBEsol Fermi sheets at 295 K, for the sum over their triangles, in our DFT code (5 atoms): 98 s on 16 vCPUs (Intel Xeon).", "LAK Fermi sheets at 295 K, for the sum over their triangles, in our DFT code (5 atoms): 97 s on 16 vCPUs (AMD EPYC).", "HSE06 Fermi sheets at 295 K, for the sum over their triangles, in our DFT code (5 atoms): 477 s on 16 vCPUs (AMD EPYC).", "r²SCAN with spin–orbit coupling Fermi sheets at 295 K, for the sum over their triangles, in our DFT code (5 atoms): 424 s on 16 vCPUs (AMD EPYC).", "r²SCAN Fermi sheets at 0 K, for the sum over their triangles, in our DFT code (5 atoms): 43 s on 16 vCPUs (AMD EPYC)."]}